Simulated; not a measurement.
{"formula": "Rh2Sn", "space_group": "Pnma", "property": "core-level shift in X-ray photoemission", "of": {"line": "Sn 3d", "reference": "white tin, in space group 141"}, "method": {"name": "r²SCAN without spin–orbit coupling, with a core electron lifted to the Fermi level on one atom in a supercell of 48 atoms, and the valence electrons relaxed (ΔSCF). Our own script subtracts the reference crystal's result", "program": "VASP 6.6.1", "known_error": "Our only tests on magnets were ten lines of Fe, Co, Ni, NiO, Co₃Sn₂S₂, CuBi₂O₄ and VN (to which r²SCAN gives moments), of which divalent Cu's lay 1.5 eV below the measured one, and the others from 0.7 below to 0.4 above, while in ionic oxides without moments most lines were about 1 eV too high."}, "notes": ["A positive shift is a higher binding energy than the reference's. The initial-state part is from the level's depth in the ground state, and the screening part is positive where the hole is screened less well than in the reference. Satellites, vibrations and surfaces are left out.", "The level's depth is from the crystal's own cell, and the screening part from two runs of the supercell with the same settings, with the hole and without. There the hole's atom is a species of its own, and the others may have softer PAW files.", "The reference was calculated at its measured structure."], "caution": "The crystal's structure or ground state is in some doubt; see the notes after the results.", "values": {"binding_energy_from_the_fermi_level_eV": 484.88, "binding_energy_shift_eV": -0.02, "initial_state_part_eV": -0.34, "screening_part_eV": 0.31, "counted_from": "the Fermi level", "reference_counted_from": "the Fermi level"}, "structure": {"cell": {"a": 5.544, "b": 4.235, "c": 8.039}, "sites": [["Rh", "4c", 0.0463, 0.25, 0.2245], ["Rh", "4c", 0.1688, 0.25, 0.5694], ["Sn", "4c", 0.1907, 0.25, 0.8988]], "relaxed_in": "r²SCAN", "starting_structure": "a measured one from the Crystallography Open Database"}, "ground_state": {"method": "r²SCAN", "program": "our DFT code", "energy_above_hull_meV_per_atom": 0, "magnetic_order": "ferromagnetic", "kind_of_order_is_decided_in_this_method": false}, "notes_on_the_results": {"notes": ["The spins were started in the crystal's ferromagnetic order. The reference, white tin, is calculated with no moments allowed, so any shift includes what the moments themselves do.", "The remaining notes are on the crystal's structure and ground state.", "The magnetic order is undecided, since the lowest states are too close to rank with confidence. DFT often gives a metal weak moments that the real one lacks, so this one's may not be real."]}, "run_times": {"this_property": ["VASP, r²SCAN ground state with its core levels, 2 runs: 51 s (2 atoms, 4,320 k-points) and 13 min (12 atoms, 490 k-points, spin-polarised) on 16 vCPUs.", "VASP, r²SCAN ΔSCF core-level binding energy from a ground state and a core-hole run, 2 runs: 2.8 min (32 atoms, 3×3×3 k-mesh) and 26 min (48 atoms, 32 k-points, spin-polarised) on 16 vCPUs.", "Together these used 11 vCPU-hours.", "Its runs, timed or not, include those on its reference."]}}